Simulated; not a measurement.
{"step": "the O vacancy + H₂ → 2 H on its cations", "site": "a vacancy of O", "place": "2.0 Å into the amorphous Al₂O₃ from interface 1, amorphous InGa₃Zn₂O₈ under amorphous Al₂O₃", "stack": "amorphous Al₂O₃ on amorphous InGa₃Zn₂O₈", "series": ["the reactions of one O vacancy (at O122, a vacancy of O) in a stack of amorphous Al₂O₃ on amorphous InGa₃Zn₂O₈, by the reagent", "the step the O vacancy + H₂ → 2 H on its cations, at the O vacancy of amorphous Al₂O₃ in a stack of amorphous Al₂O₃ on amorphous InGa₃Zn₂O₈, by its depth at interface 1, amorphous InGa₃Zn₂O₈ under amorphous Al₂O₃", "the O vacancy + H₂ → 2 H on its cations, at the vacancy that O122 leaves in a stack of amorphous Al₂O₃ on amorphous InGa₃Zn₂O₈, and in stacks made from the same glass, by the channel's share of In among In and Ga"], "model": "The clean cell has 270 atoms and is 11.0 × 11.0 Å in the plane. It repeats 14 Å of amorphous InGa₃Zn₂O₈ and 11 Å of amorphous Al₂O₃, with no vacuum. The periodic stack has 14 Å of amorphous InGa₃Zn₂O₈ and 11 Å of amorphous Al₂O₃, with two abrupt interfaces and no hydrogen. Both glasses were melted and quenched together, with walls to keep their cations from mixing, on the learned potential NEP89, and then annealed on the learned potential PET-MAD, while a restraint kept the layers from polarising along the normal. This one was chosen from 8 that r²SCAN relaxed, by their energies, gaps, built-in fields and odd coordinations. It was quenched as InGaZnO₄, and Ga then replaced half of the In, evenly in depth and on the sites with fewer neighbours. r²SCAN aged it by keeping whichever of 1022 local disturbances lowered it, and relaxed its atoms and its period at a fixed area. The glass rearranged on that replacement, with atoms moving by up to 2.2 Å, so a site may have other neighbours than in the InGaZnO₄ stack. It is one model of many possible local structures.", "method": "Plane-wave PAW DFT in our DFT code, with waves that fade out about a cutoff of 510 eV and end at 561, the one k-point (¼, ¼, ¼) and 0.01 eV of Gaussian smearing. A model of springs sketched routes for this step, with its possible partners and the sides from which they meet. A learned potential followed those, and proposed 2 routes. The meta-GGA r²SCAN took a single point at each one's top, and relaxed the ends of each, with all atoms free in a fixed lattice. It ran a climbing-image nudged elastic band of five inner images on 2 of them, and the one with about the lowest top is given, with a preference for the named bonds and for low ends. The screened hybrid HSE06 then relaxed that route's ends and band again. The values in the double range-separated hybrid HISS are single points on HSE06's structures. The values in r²SCAN+rVV10 and the GGA RPBE are single points on r²SCAN's structures. The periodic images of each stage's fitted dipole are removed by this study's own model of layered dielectrics. Every functional's start, top and end were solved with a search for lower electronic states. This is one step at one site of one model, and another mechanism can be lower. The energies have no vibrations, tunnelling or temperature.", "known_errors": "Against 10 measured activation energies of H₂'s reaction with dangling bonds and of the H's loss, with zero-point terms, HSE06 was 0.35 eV off on average (16% of their size). That missed our marks, but beat predicting no change between like cases. The others' mean misses were: HISS 0.36 eV (17%), r²SCAN 0.39 eV (18%). At the Si and Ge of a channel, its barriers counted from H₂ in the gas were on average 0.33 eV too low (21%), and its energies to free an H atom 0.48 eV too high (18%). Some of the measured barriers count from H₂ dissolved in the oxide, which could move that first error by 0.1 eV (6%) either way. Those are all in Si, SiGe, SiC or SiO₂, and no other material's, passivant's or step's energy was checked. In 162 cases drawn at random, a wider search from another seed found a top over 0.1 eV lower in r²SCAN for 11, by up to 1.05 eV (65% of its barrier). In 124 cases, VASP's r²SCAN barrier on the same structures differed by 0.01 eV on average (0.9%). A site alone was relaxed once from the clean stack's structure, with no search for lower forms. ", "notes": ["The two paths differ in whether O82–Al176 and O82–Al149 change, so some of the functionals' spread may come from that."], "conventions": "The reaction energy is the end's less the start's. Each is this route's own local minimum, with the reactants or the products side by side, and their lowest form can lie well under it. Atoms keep their numbers in the clean stack, but for added ones and the site's own H, which follow those, and z runs across the layers. Each near atom is given in one periodic image, so a bond may cross the cell's edge. An IAO charge is an atom's charge in our DFT code's intrinsic atomic orbitals.", "bonds_in_HSE06": {"broken": ["O82–Al176", "H271–H272"], "formed": ["O82–Al149", "Al178–H271", "Al183–H271", "Al183–H272"]}, "barrier_eV": {"HSE06": 0.15, "HISS": 0.16}, "reverse_barrier_eV": {"HSE06": 1.65, "HISS": 1.82}, "reaction_energy_eV": {"HSE06": -1.5, "HISS": -1.67}, "agreement_of_the_functionals": {"spread_of_the_barrier": "0.05 eV, or 33% of HSE06's barrier", "all_give_the_reaction_energy_one_sign": true}, "paths": {"HSE06": {"distance_along_it_angstrom": [0.0, 0.6, 1.29, 1.98, 2.55, 3.18, 3.85], "uncorrected_energy_eV": [0.0, 0.02, 0.15, -0.73, -1.27, -1.47, -1.5], "lengths_angstrom": {"O82–Al149": [2.6, 2.17, 2.12, 2.12, 2.12, 2.14, 2.15], "O82–Al176": [2.18, 2.54, 2.57, 2.57, 2.56, 2.54, 2.53], "Al178–H271": [2.78, 2.68, 2.25, 1.77, 1.66, 1.64, 1.64], "Al183–H271": [2.28, 2.23, 1.97, 1.76, 1.74, 1.81, 1.87], "Al183–H272": [2.6, 2.56, 2.43, 2.44, 2.25, 1.89, 1.81], "H271–H272": [0.77, 0.78, 0.92, 1.59, 1.97, 2.03, 2.05]}}}, "rates": {"about": "Estimates as (kT/h) exp(−barrier/kT), with any zero-point term above, and with no entropy or tunnelling. They are for atoms that already lie as at that end, so the supply of a reactant isn't in them. A barrier under 0.15 eV has none, nor has a path with no top between its ends, or an end that is held or that lies over a dip. The isotope ratio is from the harmonic partition functions of the modes above. An error of 0.1 eV is a factor of 18 at 125 °C, and of 6 at 400 °C.", "reverse at 125 °C": {"log10_per_second": {"HSE06": -7.6, "HISS": -9.7}, "spread_in_decades": 3.8, "rate_over_that_with_D_for_every_moving_H": 1.4}, "reverse at 400 °C": {"log10_per_second": {"HSE06": 1.0, "HISS": -0.3}, "spread_in_decades": 2.3, "rate_over_that_with_D_for_every_moving_H": 1.4}}, "electrons_in_HSE06": {"gap of amorphous InGa₃Zn₂O₈, eV": 2.86, "start": {"iao_charges": {"H271": 0.04, "H272": 0.06, "Al183": 1.11, "Al178": 1.01, "Ga25": 0.9}, "localised orbitals over the valence edge of amorphous InGa₃Zn₂O₈": [{"eV": 1.7, "spin": "both", "filling": 1.0, "largest_shares": {"Al178": 0.19, "Ga25": 0.14, "Al183": 0.13, "H271": 0.1}}]}, "top": {"iao_charges": {"H271": 0.04, "H272": -0.13, "Al183": 1.09, "Al178": 0.99, "Ga25": 1.08}, "localised orbitals over the valence edge of amorphous InGa₃Zn₂O₈": [{"eV": 2.11, "spin": "both", "filling": 1.0, "largest_shares": {"H271": 0.18, "H272": 0.17, "Al178": 0.16, "Al183": 0.11}}]}, "end": {"iao_charges": {"H271": -0.27, "H272": -0.28, "Al183": 1.21, "Al178": 1.22, "Ga25": 1.14}, "localised orbitals over the valence edge of amorphous InGa₃Zn₂O₈": [{"eV": 0.35, "spin": "both", "filling": 1.0, "largest_shares": {"H272": 0.27, "H271": 0.12, "O220": 0.09, "O236": 0.05}}]}}, "ends_in_HSE06": {"start": [{"atom": "H271", "bonds_angstrom": {"H272": 0.773}}, {"atom": "H272", "bonds_angstrom": {"H271": 0.773, "Al146": 1.829}, "bond_angles_degrees": [83.2]}, {"atom": "Al183", "bonds_angstrom": {"O205": 1.733, "O199": 1.766, "O220": 1.786}, "bond_angles_degrees": [104.6, 110.7, 121.5]}, {"atom": "Al178", "bonds_angstrom": {"O264": 1.746, "O262": 1.761, "O101": 1.813}, "bond_angles_degrees": [106.2, 108.1, 109.8]}, {"atom": "Ga25", "bonds_angstrom": {"O117": 1.96, "O225": 2.0, "O229": 2.001, "O106": 2.061}, "bond_angles_degrees": [80.2, 83.6, 105.4, 115.5, 116.7, 127.7]}], "end": [{"atom": "H271", "bonds_angstrom": {"Al178": 1.64, "Al183": 1.869}, "bond_angles_degrees": [127.2]}, {"atom": "H272", "bonds_angstrom": {"Al146": 1.753, "Al183": 1.809}, "bond_angles_degrees": [172.2]}, {"atom": "Al183", "bonds_angstrom": {"O199": 1.777, "O205": 1.783, "O220": 1.787, "H272": 1.809, "H271": 1.869}}, {"atom": "Al178", "bonds_angstrom": {"H271": 1.64, "O264": 1.725, "O262": 1.728, "O101": 1.784}, "bond_angles_degrees": [93.8, 108.8, 109.3, 112.5, 112.8, 118.4]}, {"atom": "Ga25", "bonds_angstrom": {"O117": 1.882, "O225": 1.892, "O229": 1.9, "O106": 1.967}, "bond_angles_degrees": [88.0, 92.6, 115.0, 117.2, 117.5, 120.0]}]}, "near_atoms_in_HSE06_angstrom": {"start": {"H272": [0.2, -0.17, 0.27], "H271": [-0.27, 0.12, -0.27], "Al146": [0.67, -1.32, -1.07], "O213": [1.1, -1.15, 1.65], "O220": [0.14, 1.56, 1.74], "Al183": [-1.24, 1.96, 0.67], "O115": [-0.99, -2.11, -0.75], "O225": [0.39, -0.23, -2.45], "O133": [2.35, -0.67, -0.7], "Al167": [0.27, 0.03, 2.69], "Ga25": [0.04, 1.72, -2.2], "O229": [1.23, 2.65, -0.89], "Al186": [2.86, -0.68, 1.08], "Al178": [-2.75, 0.64, -1.43], "O200": [2.69, 0.96, 1.85], "Al157": [-2.66, -2.06, -0.06], "O199": [-2.66, 1.34, 1.53], "O262": [-3.51, -0.46, -0.28], "O205": [-1.14, 3.61, 0.14], "O264": [-2.69, -0.21, -2.95], "Al171": [0.59, 4.32, -0.39], "O106": [-1.32, 2.9, -3.21], "Ga14": [-2.59, -2.0, -3.23], "O101": [-3.78, 2.12, -1.64], "O117": [0.96, 1.88, -3.93], "Ga11": [-3.16, 2.61, -3.37], "O134": [0.24, 4.79, -2.2], "Al147": [-5.18, -0.9, -0.04], "Ga8": [2.75, 2.25, -3.91], "O82": [2.56, 5.02, -0.65], "Al149": [1.75, 4.77, -3.11], "Al176": [2.97, 5.09, 1.49]}, "top, those over 0.1 Å from the start": {"H272": [0.0, 0.0, 0.0], "H271": [-0.7, 0.42, -0.41], "Al146": [0.6, -1.22, -0.99], "Ga25": [0.24, 1.76, -2.39], "Al178": [-2.76, 0.62, -1.3], "O262": [-3.57, -0.48, -0.2], "O264": [-2.68, -0.19, -2.85], "O106": [-1.22, 2.8, -3.18], "O117": [1.06, 1.82, -4.1], "Ga11": [-3.08, 2.5, -3.31], "Ga8": [2.84, 2.26, -4.0], "O82": [2.53, 5.02, -0.94], "Al149": [1.85, 4.82, -2.94], "Al176": [2.99, 5.06, 1.59]}, "end, those over 0.1 Å from the start": {"H272": [-0.3, 0.28, 0.02], "H271": [-1.71, 1.3, -1.07], "Al146": [0.46, -1.05, -0.83], "O213": [1.03, -1.16, 1.56], "O220": [0.13, 1.63, 1.89], "Al183": [-1.16, 1.74, 0.66], "O115": [-1.14, -1.99, -0.73], "O225": [0.23, -0.1, -2.42], "O133": [2.28, -0.55, -0.71], "Ga25": [0.27, 1.79, -2.44], "O229": [1.21, 2.59, -1.0], "Al178": [-3.12, 0.58, -1.51], "Al157": [-2.78, -2.04, -0.04], "O262": [-3.65, -0.46, -0.23], "O205": [-1.12, 3.44, 0.12], "O264": [-3.0, -0.25, -3.02], "O106": [-1.23, 2.8, -3.22], "Ga14": [-2.7, -2.03, -3.26], "O101": [-3.97, 2.12, -1.76], "O117": [1.09, 1.84, -4.14], "Al147": [-5.3, -0.94, 0.03], "Ga8": [2.86, 2.28, -4.0], "O82": [2.5, 5.0, -0.9], "Al149": [1.84, 4.83, -2.94], "Al176": [2.96, 5.06, 1.59]}}, "in_a_second_code_eV": {"about": "r²SCAN single points on the same structures, over the start and uncorrected.", "VASP 6.6.1": {"top": 0.13, "end": -1.54}, "our DFT code": {"top": 0.12, "end": -1.55}}, "run_times": ["r²SCAN relaxation in our DFT code (270 atoms): 85 s on 16 vCPUs (AMD EPYC).", "r²SCAN single point with a search for lower states in our DFT code, 5 runs (269 to 271 atoms): 137 to 383 s each on 16 vCPUs (AMD EPYC, Intel Xeon).", "searches for saddles and their ends with a learned potential, and not DFT (271 atoms): 71 s on one shared H100.", "r²SCAN single point in our DFT code, 2 runs (271 atoms): 61 to 73 s each on 16 vCPUs (AMD EPYC).", "r²SCAN relaxation of a reaction's end in our DFT code, 5 runs (269 to 271 atoms): 116 to 318 s each on 16 vCPUs (AMD EPYC).", "r²SCAN elastic band in our DFT code, 2 runs (271 atoms): 993 to 2,660 s each on 16 vCPUs (Intel Xeon).", "HSE06 relaxation in our DFT code (270 atoms): 25 s on one H200.", "HSE06 single point with a search for lower states in our DFT code (270 atoms): 588 s on 32 vCPUs (AMD EPYC).", "HSE06 relaxation of a reaction's end in our DFT code, 2 runs (271 atoms): 20 to 26 s each on one H200.", "HSE06 elastic band in our DFT code (271 atoms): 104 s on one H200.", "HSE06 single point with a search for lower states in our DFT code, 4 runs (269 to 271 atoms): 35 to 43 s each on one H200.", "HSE06 relaxation of a reaction's end in our DFT code (269 atoms): 18 s on one H100.", "HISS single point with a search for lower states in our DFT code, 3 runs (269 to 271 atoms): 52 to 66 s each on one H200.", "HISS single point with a search for lower states in our DFT code (270 atoms): 559 s on 32 vCPUs (AMD EPYC).", "HISS single point with a search for lower states in our DFT code (271 atoms): 53 s on one H100.", "RPBE single point with a search for lower states in our DFT code, 5 runs (269 to 271 atoms): 113 to 138 s each on 16 vCPUs (AMD EPYC).", "r²SCAN+rVV10 single point with a search for lower states in our DFT code, 5 runs (269 to 271 atoms): 158 to 257 s each on 16 vCPUs (AMD EPYC).", "r²SCAN displacements of hydrogen in our DFT code, 3 runs (271 atoms): 380 to 533 s each on 16 vCPUs (AMD EPYC)."]}